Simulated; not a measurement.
{"material": "amorphous SiO₂/largely crystalline HfO₂ with an oxide layer of 75% Rb and 25% Mg", "family": "dipole layers between amorphous silica and largely crystalline hafnia", "design": {"dopant": "Rb", "codopant": "Mg", "share": 25}, "added_cations_1e14_per_cm2": {"Mg": 1.81, "Rb": 5.44}, "method": "Learned potentials made this structure. NEP89 quenched the two films, and PET-MAD relaxed them, and then, with every mass set to 25 u, melted the middle of the stack at 5000 K, held it at 3200 K for 4.5 ps, cooled it to 1400 K in 9 ps and then to 100 K, and relaxed it. r²SCAN at 500 eV (PAW, Γ point, dipole correction) then relaxed it for up to 12 steps, towards 0.12 eV/Å. Atoms tagged 0 stayed where the potentials put them, and those tagged 2 moved as one body. The undoped stacks' and crystalline oxides' values were calculated beforehand in the DFT code, with the same PAW files. A threshold shift is the vacuum step of a blank, which is the same stack with a layer of HfO₂, less this stack's.", "check_against_measurements": "This method missed its check: for six elements, differences between mean shifts were 0.32 V off, where 0.25 was allowed and predicting no change gives 0.44. That supports a large change's direction, and not its size. The other quantities are unchecked. No measured shift was compared for Rb.", "limits": "There is no silicon channel, gate metal or fixed charge, and the layer was put at the interface by hand. The potentials have no explicit long-range electrostatics. PET-MAD's energies favour large dipoles more than r²SCAN's do, so it probably exaggerates differences between layers. The slab's free faces can set its gap. The melt's height is fixed by an assumed volume for each oxide, which the added thickness mostly repeats.", "note": "This is one small glass. Its step scatters from glass to glass by 0.6 to 1.2 V, depending on the layer, so only the mean of many is a prediction. A state's shares are as the DFT code divides it among the atoms, and another division would give other shares.", "zero_of_the_shifts": "The blank only adds HfO₂ to HfO₂, which should shift nothing, yet its vacuum step lies 0.26 ± 0.05 V from that of the stack with no layer, for an unknown cause. So the zero of these shifts is unsure by about that much, and those from the blank were mostly more negative than the measured ones.", "threshold_shift_of_all_cells_V": {"mean": -1.719, "standard_error": 0.12, "cells": 122, "mean_from_the_stack_with_no_layer": -1.463}, "r2SCAN": {"vacuum_step_hafnia_less_silica_eV": -0.147, "slab_gap_eV": 4.233, "highest_filled_state_shares": {"O": 0.95, "Si": 0.0, "Hf": 0.05, "Rb": 0.0, "Mg": 0.0}, "lowest_empty_state_shares": {"O": 0.58, "Si": 0.08, "Hf": 0.22, "Rb": 0.1, "Mg": 0.02}, "threshold_shift_V": -1.694, "largest_force_left_eV_per_angstrom": 0.106, "dopants": {"Mg": {"effective_coordination_number": 3.63, "oxygen_bond_angstrom": 1.977, "share_of_its_oxygens_on_Si": 0.43, "share_of_its_oxygens_on_Hf": 0.57}, "Rb": {"effective_coordination_number": 5.46, "oxygen_bond_angstrom": 2.881, "share_of_its_oxygens_on_Si": 0.58, "share_of_its_oxygens_on_Hf": 0.42}}, "Si_O_Si_bridges": 45, "oxygens_on_one_Si": 6, "O_O_bonds": 0}, "structure_from_the_learned_potentials": {"cell_angstrom": [10.5, 10.5, 29.0], "elements": "O Si O Si O O Si Si O Si O Si O O O O Si O O O O Si Si O O O Si O O O O O Si O O O O Si O O O O Si O O Si Si Si O O O Si O O Si O O O O O O Si Si O O O O O Si Si Si Si O Hf O O Hf O O O Hf Hf O O O Hf O Hf O Hf O O Hf O O O O Hf O O O O O Hf Hf O O Hf Hf O O Hf Hf O Hf O O Hf O O O O O O O O Hf O Hf O Hf O O O O O O Hf O O O Hf Hf Hf O O Rb O Rb O Rb Mg Rb O Mg Rb Rb", "tags": "0011100001111100010101111001100101010111011010111111001101100000000000111122222221121211112122221211111121212222222221211112222111221212111121111111111111111", "positions_angstrom": [[10.264, 2.8, 5.366], [2.263, 7.018, 6.911], [3.052, 5.775, 13.583], [8.126, 1.307, 13.769], [3.406, 9.071, 10.17], [3.798, 2.827, 8.156], [10.419, 5.594, 7.406], [8.931, 3.667, 5.875], [3.517, 6.931, 5.908], [2.702, 6.885, 12.553], [5.035, 1.361, 9.96], [3.974, 2.527, 9.766], [6.913, 3.386, 10.294], [5.743, 9.474, 10.888], [2.628, 7.058, 8.491], [5.298, 7.05, 7.732], [6.586, 6.3, 8.324], [9.714, 0.828, 13.455], [7.691, 7.498, 8.389], [9.321, 6.936, 10.701], [1.378, 5.684, 6.728], [10.5, 10.492, 12.322], [4.233, 9.371, 11.55], [9.269, 2.594, 9.94], [10.467, 0.391, 10.739], [4.754, 1.205, 6.214], [3.985, 2.627, 6.551], [7.491, 0.749, 10.026], [1.576, 0.161, 12.605], [5.816, 10.239, 8.185], [1.142, 0.468, 5.996], [3.702, 8.251, 12.638], [9.658, 3.0, 8.436], [4.019, 0.317, 12.257], [2.437, 2.69, 6.003], [2.62, 2.487, 13.232], [10.167, 6.987, 8.183], [9.956, 7.374, 12.194], [4.433, 3.913, 10.498], [7.17, 0.091, 14.133], [7.506, 3.908, 5.089], [0.995, 8.373, 10.291], [6.031, 0.122, 9.743], [3.308, 9.922, 7.306], [1.018, 7.041, 12.618], [5.055, 7.336, 6.144], [0.192, 9.679, 9.702], [9.075, 7.59, 9.219], [6.236, 5.81, 9.81], [7.864, 2.066, 12.311], [9.222, 9.182, 9.316], [5.931, 4.571, 10.825], [1.452, 8.335, 6.403], [1.031, 9.946, 8.403], [2.472, 7.78, 9.912], [2.672, 1.945, 10.613], [5.306, 8.948, 5.921], [2.83, 6.574, 10.931], [6.19, 5.018, 12.322], [5.923, 6.235, 5.279], [10.247, 4.506, 8.588], [1.723, 9.815, 6.981], [6.281, 4.722, 5.85], [6.855, 5.044, 7.339], [4.933, 3.802, 5.922], [8.547, 2.899, 7.258], [9.44, 5.187, 6.185], [0.447, 2.175, 7.851], [0.943, 2.064, 6.282], [4.836, 10.209, 6.879], [2.717, 1.32, 12.195], [7.868, 2.171, 10.702], [6.341, 7.245, 14.877], [7.567, 9.364, 18.591], [0.674, 6.402, 23.848], [0.669, 8.844, 23.909], [9.423, 2.456, 23.487], [2.419, 6.451, 21.889], [4.169, 6.401, 23.846], [2.42, 1.204, 21.905], [2.42, 7.697, 23.478], [7.131, 6.744, 16.617], [4.555, 9.38, 16.416], [9.42, 9.176, 22.096], [8.194, 2.405, 14.962], [5.922, 2.456, 23.487], [2.523, 0.207, 18.176], [6.191, 2.131, 18.922], [10.407, 3.093, 16.662], [2.296, 6.353, 19.664], [5.917, 6.455, 21.888], [4.155, 5.603, 20.179], [0.673, 5.039, 22.371], [2.42, 3.922, 22.09], [7.671, 8.844, 23.911], [0.671, 3.601, 23.906], [8.07, 7.363, 18.703], [9.42, 7.7, 23.48], [8.374, 2.341, 18.763], [2.92, 8.06, 18.799], [7.406, 8.808, 16.679], [6.403, 3.069, 17.272], [4.258, 2.49, 19.345], [9.366, 6.211, 19.746], [4.171, 10.29, 22.387], [0.787, 10.446, 20.284], [9.423, 6.452, 21.892], [0.594, 3.945, 18.293], [7.672, 10.292, 22.39], [5.922, 3.926, 22.092], [7.672, 1.159, 23.864], [2.421, 2.454, 23.487], [0.671, 10.291, 22.388], [9.424, 3.922, 22.088], [7.674, 5.038, 22.369], [0.674, 1.157, 23.864], [4.169, 8.842, 23.908], [9.583, 1.056, 19.777], [4.172, 1.156, 23.863], [2.092, 5.202, 18.038], [5.787, 8.386, 19.263], [7.549, 5.31, 20.275], [0.83, 2.343, 19.438], [5.922, 9.18, 22.1], [7.674, 3.601, 23.902], [5.921, 1.208, 21.905], [5.92, 7.698, 23.478], [1.108, 8.746, 16.618], [4.304, 9.55, 18.337], [6.065, 0.314, 18.228], [4.17, 5.038, 22.37], [2.42, 9.177, 22.096], [5.733, 6.016, 17.736], [9.422, 1.203, 21.906], [0.437, 7.496, 19.426], [7.669, 6.404, 23.842], [4.011, 10.402, 20.286], [2.698, 1.363, 19.842], [9.549, 10.079, 18.332], [7.856, 0.017, 20.274], [4.17, 3.599, 23.903], [8.349, 3.402, 16.706], [1.026, 9.179, 18.424], [5.926, 6.424, 19.682], [9.869, 9.001, 12.39], [8.043, 5.176, 15.79], [4.832, 3.65, 14.339], [9.041, 6.624, 13.253], [9.545, 8.933, 15.134], [0.635, 5.091, 20.238], [3.282, 6.935, 16.042], [7.214, 6.114, 13.529], [2.206, 0.572, 15.446], [9.354, 4.927, 18.211], [6.133, 9.316, 15.232], [0.515, 4.592, 14.39], [1.258, 4.275, 11.018]]}, "structure_after_r2SCAN": {"cell_angstrom": [10.5, 10.5, 29.0], "elements": "O Si O Si O O Si Si O Si O Si O O O O Si O O O O Si Si O O O Si O O O O O Si O O O O Si O O O O Si O O Si Si Si O O O Si O O Si O O O O O O Si Si O O O O O Si Si Si Si O Hf O O Hf O O O Hf Hf O O O Hf O Hf O Hf O O Hf O O O O Hf O O O O O Hf Hf O O Hf Hf O O Hf Hf O Hf O O Hf O O O O O O O O Hf O Hf O Hf O O O O O O Hf O O O Hf Hf Hf O O Rb O Rb O Rb Mg Rb O Mg Rb Rb", "tags": "0011100001111100010101111001100101010111011010111111001101100000000000111122222221121211112122221211111121212222222221211112222111221212111121111111111111111", "positions_angstrom": [[10.264, 2.8, 5.366], [2.263, 7.018, 6.911], [3.138, 5.779, 13.532], [8.188, 1.337, 13.716], [3.427, 9.105, 10.158], [3.798, 2.827, 8.156], [10.419, 5.594, 7.406], [8.931, 3.667, 5.875], [3.517, 6.931, 5.908], [2.761, 6.908, 12.533], [5.067, 1.382, 9.952], [4.002, 2.54, 9.759], [6.939, 3.403, 10.242], [5.768, 9.494, 10.879], [2.628, 7.058, 8.491], [5.298, 7.05, 7.732], [6.586, 6.3, 8.324], [9.768, 0.875, 13.378], [7.691, 7.498, 8.389], [9.357, 6.936, 10.699], [1.378, 5.684, 6.728], [10.546, 10.502, 12.281], [4.259, 9.403, 11.536], [9.295, 2.594, 9.939], [10.491, 0.404, 10.706], [4.754, 1.205, 6.214], [3.985, 2.627, 6.551], [7.514, 0.765, 9.995], [1.623, 0.171, 12.549], [5.816, 10.239, 8.185], [1.142, 0.468, 5.996], [3.735, 8.288, 12.627], [9.658, 3.0, 8.436], [4.053, 0.355, 12.235], [2.437, 2.69, 6.003], [2.645, 2.523, 13.183], [10.167, 6.987, 8.183], [10.014, 7.378, 12.185], [4.464, 3.92, 10.494], [7.246, 0.109, 14.049], [7.506, 3.908, 5.089], [1.026, 8.373, 10.279], [6.052, 0.139, 9.735], [3.308, 9.922, 7.306], [1.086, 7.058, 12.587], [5.055, 7.336, 6.144], [0.204, 9.669, 9.7], [9.076, 7.583, 9.223], [6.245, 5.82, 9.813], [7.887, 2.11, 12.278], [9.234, 9.172, 9.323], [5.964, 4.571, 10.826], [1.452, 8.335, 6.403], [1.031, 9.946, 8.403], [2.51, 7.8, 9.906], [2.692, 1.953, 10.578], [5.306, 8.948, 5.921], [2.903, 6.602, 10.915], [6.253, 4.979, 12.328], [5.923, 6.235, 5.279], [10.247, 4.506, 8.588], [1.723, 9.815, 6.981], [6.281, 4.722, 5.85], [6.855, 5.044, 7.339], [4.933, 3.802, 5.922], [8.547, 2.899, 7.258], [9.44, 5.187, 6.185], [0.447, 2.175, 7.851], [0.943, 2.064, 6.282], [4.836, 10.209, 6.879], [2.743, 1.348, 12.157], [7.883, 2.189, 10.676], [6.471, 7.244, 14.82], [7.766, 9.423, 18.46], [0.888, 6.484, 23.706], [0.883, 8.926, 23.768], [9.637, 2.538, 23.345], [2.634, 6.533, 21.747], [4.383, 6.483, 23.704], [2.635, 1.286, 21.763], [2.634, 7.779, 23.336], [7.341, 6.778, 16.521], [4.725, 9.391, 16.323], [9.634, 9.258, 21.954], [8.286, 2.42, 14.908], [6.136, 2.538, 23.345], [2.734, 0.243, 18.05], [6.39, 2.142, 18.872], [10.551, 3.126, 16.558], [2.508, 6.381, 19.524], [6.131, 6.537, 21.747], [4.367, 5.658, 20.046], [0.887, 5.12, 22.229], [2.634, 4.004, 21.948], [7.885, 8.926, 23.77], [0.885, 3.682, 23.764], [8.267, 7.425, 18.59], [9.634, 7.782, 23.338], [8.577, 2.422, 18.665], [3.133, 8.09, 18.69], [7.6, 8.847, 16.556], [6.569, 3.11, 17.23], [4.454, 2.542, 19.212], [9.576, 6.272, 19.608], [4.385, 10.372, 22.246], [1.001, 10.511, 20.142], [9.637, 6.534, 21.751], [0.769, 4.007, 18.157], [7.886, 10.374, 22.248], [6.136, 4.008, 21.95], [7.886, 1.24, 23.722], [2.635, 2.535, 23.346], [0.885, 10.372, 22.246], [9.638, 4.004, 21.946], [7.888, 5.12, 22.227], [0.888, 1.238, 23.722], [4.383, 8.924, 23.766], [9.801, 1.112, 19.637], [4.386, 1.238, 23.721], [2.295, 5.224, 17.894], [6.002, 8.44, 19.169], [7.765, 5.362, 20.137], [1.03, 2.4, 19.289], [6.136, 9.262, 21.958], [7.888, 3.683, 23.76], [6.135, 1.29, 21.763], [6.134, 7.78, 23.336], [1.325, 8.752, 16.505], [4.509, 9.581, 18.25], [6.268, 0.354, 18.102], [4.384, 5.12, 22.229], [2.634, 9.258, 21.955], [5.934, 6.072, 17.626], [9.636, 1.284, 21.765], [0.653, 7.542, 19.303], [7.883, 6.485, 23.7], [4.222, 10.476, 20.151], [2.894, 1.422, 19.7], [9.758, 10.128, 18.2], [8.053, 0.104, 20.128], [4.384, 3.681, 23.762], [8.493, 3.447, 16.641], [1.238, 9.221, 18.302], [6.14, 6.479, 19.57], [9.924, 9.008, 12.359], [8.137, 5.174, 15.628], [4.85, 3.688, 14.423], [9.13, 6.612, 13.247], [9.746, 9.066, 15.099], [0.828, 5.131, 20.084], [3.509, 6.939, 15.956], [7.356, 5.972, 13.595], [2.588, 0.445, 15.307], [9.534, 5.024, 18.036], [6.286, 9.3, 15.149], [0.655, 4.521, 14.283], [1.311, 4.308, 10.988]]}, "run_times": ["melt and quench of 2 cells with the learned potential PET-MAD, 64 runs (157 atoms): 2,213 to 6,063 s each on 4 vCPUs (AMD EPYC, Intel Xeon).", "r²SCAN relaxation, 122 runs (157 atoms): 121 to 1,077 s each on 16 vCPUs (AMD EPYC, Intel Xeon).", "HSE06 single point, 4 runs (157 atoms): 434 to 821 s each on 16 vCPUs (AMD EPYC, Intel Xeon)."]}